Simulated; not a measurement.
{"formula": "Y2NCl3", "space_group": "C2/m", "property": "refractive index and optical absorption", "method": {"name": "r²SCAN by independent particles, moved to HSE06's gap, without excitons, local fields, phonons or spin–orbit coupling", "program": "dft", "known_error": "In our tests on 54 crystals with direct gaps over 1.2 eV, it missed the refractive index measured below the gap by 3% on average, while Abbe numbers were about a quarter too high, and absorption near the edge was often only half the measured."}, "notes": ["The onsets share the error of HSE06's gap. In our tests on 150 semiconductors to which it gave 1 to 4 eV, HSE06 missed the measured gap by 0.3 eV on average, and was up to about 1 eV too narrow in ionic ones.", "Coordinates of k are in the reciprocal axes of the conventional cell.", "The remaining notes are on the crystal's structure and ground state.", "The gap of a halide in r²SCAN is typically 25 to 35% too narrow, by our tests."], "caution": "The crystal's structure or ground state is in some doubt; see the notes after the results.", "structure": {"cell": {"a": 15.833, "b": 3.828, "c": 10.555, "beta": 120.33}, "sites": [["Y", "4i", 0.0872, 0, 0.454], ["Y", "4i", 0.3634, 0, 0.2075], ["N", "4i", 0.0761, 0, 0.6567], ["Cl", "4i", 0.1637, 0, 0.0131], ["Cl", "4i", 0.2743, 0, 0.3852], ["Cl", "4i", 0.4497, 0, 0.7532]], "relaxed_in": "r²SCAN", "starting_structure": "a measured one from the Crystallography Open Database"}, "values": {"refractive_index_at_long_wavelengths": 1.96, "electronic_permittivity": 3.84, "refractive_index_at_589_nm": 2.01, "refractive_index_at_589_nm_by_polarisation": {"at 22° from a": 1.97, "along b": 2.02, "at 53° from c": 2.03}, "birefringence_at_long_wavelengths": 0.056, "birefringence_at_589_nm": 0.064, "abbe_number": 27, "onset_of_direct_absorption_at_1_per_μm_eV": 3.79, "onset_above_band_gap_eV": 0.69, "onset_of_direct_absorption_at_10_per_μm_eV": 4.56, "direct_absorption_at_589_nm_per_μm": 0, "efficiency_of_an_ideal_solar_cell_0.5_μm_thick_by_direct_absorption_percent": 0.2}, "ground_state": {"method": "r²SCAN", "program": "dft", "energy_above_hull_meV_per_atom": 0, "magnetic_order": "none"}, "notes_on_the_results": {"notes": ["Every transition is moved up by 0.76 eV, which makes the least direct gap 3.76 eV, as in HSE06. The band gap in HSE06 is 3.10 eV, and without phonons nothing is absorbed between the two.", "The transition across r²SCAN's least direct gap, at the zone-boundary point k = (1, 0, 0), is forbidden or nearly so: its Kane energy 2|p|²/m is under 0.01 eV. The first transition at that point whose mean Kane energy is 1 eV or more lies 0.66 eV higher.", "Some polarisation reaches 1 per μm at 3.76 eV, and each has done so by 4.40 eV. But they don't all reach it at once until 5.19 eV.", "Up to 11 eV, the mean ε₂, smoothed, has peaks of 1.3 at 4.7 eV, 4.1 at 6.5 eV and 5.9 at 9.3 eV.", "Sunlight (AM1.5G) offers 1.4 mA/cm² above the band gap of 3.10 eV, of which a film 500 nm thick on a mirror, with no reflection at its front, absorbs 0.1 by direct transitions. With only the radiative loss of a perfect absorber with that gap, a film's efficiency would be 0.2%. With so indirect a gap a real film also absorbs with a phonon's help, as silicon does, and could be far more efficient.", "The remaining notes are on the crystal's structure and ground state.", "Its volume ends 5% larger than in the measured structure from which it began, which is beyond the usual error."]}, "run_times": {"this_property": ["HSE06 single point with band energies (12 atoms, 36 k-points, bands at 3 k-points): 16 s on 16 vCPUs (AMD EPYC).", "r²SCAN single point with independent-particle optics, 2 runs (12 atoms, 81 k-points): 14 s (1 k-point for the optics, 44 empty bands) and 4.7 min (72 empty bands) on 4 vCPUs (AMD EPYC).", "Together these used 24 vCPU-minutes."]}}